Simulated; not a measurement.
{"subject": "Diffusion of one Au adatom on monolayer MoSe₂", "series": ["Adatoms on monolayer MoSe₂, in which the adatom changes", "Au adatoms on free-standing monolayers, in which the monolayer changes"], "substrate": "The cell has Mo₁₆Se₃₂ and one adatom, in 13.22 × 13.22 Å at 60°, and is 18.8 Å high. The sheet is free-standing, with no atom held, and its unstrained r²SCAN+rVV10 lattice constant is 3.304 Å. The clean slab was relaxed in each semilocal method, also from one random shake, which found nothing lower by over 0.02 eV.", "method": {"r²SCAN+rVV10": "Plane-wave PAW in the DFT code, with a cutoff of 450 eV (the middle of a smooth one), 2 × 2 k-points centred on Γ, Gaussian smearing of 0.01 eV extrapolated to zero, and a dipole correction. Spin is collinear, with a free moment. Each site and saddle is converged to 0.03 eV/Å on DFT's own forces, and each saddle's DFT curvature along its path is negative or nearly zero, unless a doubt says otherwise. Forces had an SCF tolerance of 1e-6 eV an atom, which is looser than the default. Each energy had the default, and the program's search for lower electronic states.", "rev-vdW-DF2": "Converged in the same way at its own lattice constant (-0.0%), with a cutoff of 420 eV. Its points began at r²SCAN+rVV10's, and it had no search of its own for other sites or paths.", "PBEsol": "Converged in the same way at its own lattice constant (-1.1%), with a cutoff of 420 eV. r²SCAN+rVV10's points didn't give its barriers, so it had a search of its own, from those paths.", "HSE06+D3(BJ)": "Single points on r²SCAN+rVV10's structures, at 420 eV, with the search for lower electronic states. D3 has its published weights, under which its coefficients can jump along a path, so the barriers are HSE06's without it. Only each route's highest saddle was repeated.", "search": "The learned potential PET-MAD-S v1.6.0 and then PET-OMat-S v1.0.0, corrected to this case's 25 r²SCAN+rVV10 points, proposed the structures. From 7 unlike places it found 2 sites and traced 2 paths between sites. Exchange with the surface's atoms isn't covered. Every energy here is DFT's, but which sites a saddle joins, and the stability of each point in other directions, rest on that corrected potential.", "left_out": "The energies have no zero-point or thermal part, and no spin–orbit coupling. The cell is neutral, and the surface has no defects but those named."}, "known_errors": ["Against 87 measured barriers on flat faces, mostly of metals, r²SCAN+rVV10's median error is 26% (0.08 eV), more often too high than too low, which misses our mark of 20%. Between cases that share an adatom or a substrate and differ by over 0.1 eV, it has the right order in 169 of 186 pairs, with a mean error of 47% of the mean difference. The measurements have errors too, and those of different laboratories sometimes differ severalfold. Only 9 of them aren't on metals (Ge(001), Si(001), TiO2(110), graphene), and there the median error is 31% (0.09 eV), or 26% in PBEsol.", "Against 26 measured adsorption energies of metal atoms, nearly all on metals, r²SCAN+rVV10's median error is 26% (0.53 eV; always guessing the measured median gives 15%), and it binds too strongly in 21. That misses our mark of 10%.", "A harder search from other starts, begun on another potential, was made for 10 random cases of this sort. It changed 1 of 8 barriers by over 0.03 eV (+0.03 eV), and 1 more had a value in only one of the searches. Rearranged structures are only met by chance, and it met one over 0.1 eV below the usual search's lowest in none of those cases. In one its lowest site was 0.4 eV (15%) higher.", "In 5 random cases on sheets, a wider cell changed barriers by a mean of 0.01 eV (2% of their mean size) and at most 0.02 eV, and adsorption energies by a mean of 0.03 eV (1% of their mean size) and at most 0.08 eV. In 1 case the larger cell gave no barrier."], "meanings": "An adsorption energy is from the clean slab and the free atom, and is negative where the atom binds. A barrier for hopping is the highest saddle on the lowest route that was found from the adatom's lowest site to a copy of it, less that site's energy. A structure counts as rearranged, and not as a site, if an atom of the slab has left its place, or if the adatom lies over 2 Å below where it would touch the slab from above (by covalent radii).", "doubts": ["Some of these results are doubtful; see the notes after them."], "energies_eV": {"barrier for hopping, in the easiest direction": {"r²SCAN+rVV10": 0.031, "rev-vdW-DF2": 0.057, "PBEsol": 0.096, "HSE06": 0.014}, "adsorption energy": {"r²SCAN+rVV10": -1.037, "rev-vdW-DF2": -0.943, "PBEsol": -1.106, "HSE06+D3(BJ)": -1.025}}, "agreement_between_methods": ["The barrier for hopping spans 0.082 eV among these 4 methods, or 166% of their mean size.", "The adsorption energy spans 0.163 eV among these 4 methods, or 16% of their mean size.", "They agree on the sign of each energy that more than one of them gives."], "rates_per_second": {"about": "At 25, 100, 250 and 400 °C, for crossing one copy of that saddle from the site that its barrier counts from, by transition-state theory with no tunnelling or recrossing. Every method takes r²SCAN+rVV10's prefactors, which treat the adatom alone, on a held slab, as a quantum harmonic oscillator. The prefactors haven't been checked against measurements, and an error of 0.1 eV in a barrier changes a rate 49-fold at 25 °C and 5.6-fold at 400 °C.", "hopping, in the easiest direction": {"prefactor": "2.1e11, 2.1e11, 2.1e11, 2.1e11 (from vibrations of 0.3, 0.3 and 1.9 THz at the site, and 0.3 and 2.7 THz across the saddle)", "note": "The barrier is under 3 kT from 25 °C in r²SCAN+rVV10, rev-vdW-DF2 and HSE06, and from 100 °C in PBEsol. The motion is then no longer by separate hops, and the rate is only a scale.", "r²SCAN+rVV10": "6.3e10, 8.1e10, 1.1e11, 1.2e11", "rev-vdW-DF2": "2.3e10, 3.6e10, 6.0e10, 7.9e10", "PBEsol": "5.0e9, 1.1e10, 2.5e10, 4.0e10", "HSE06": "1.2e11, 1.4e11, 1.6e11, 1.7e11", "fastest_over_slowest": "24, 13, 6.2, 4.1"}}, "routes_in_r²SCAN+rVV10": {"barrier for hopping, in the easiest direction": "Routes of this height span the whole plane. On the corrected potential one of them has 3 moves, of 0.8, 2.0 and 0.8 Å, and advances by (-1.6, 2.9) Å."}, "sites_and_saddles_in_r²SCAN+rVV10": {"lowest site": {"place": "a hexagon's centre", "nearest_neighbours_A": "1 Se at 2.79, 1 Se at 2.80, 1 Se at 2.81", "height_over_the_clean_slab's_outermost_atom_A": 2.06, "most_displaced_atom_of_the_slab": "Mo, by 0.02 Å", "adatom's_Bader_charge_e": -0.06, "adatom's_Hirshfeld_moment_muB": 0.51, "cell's_moment_muB": 1.0, "highest_filled_and_lowest_empty_level_at_the_sampled_k_points_from_the_vacuum_eV": {"r²SCAN+rVV10": [-5.12, -4.64], "HSE06+D3(BJ)": [-5.08, -4.31]}, "atoms_around_the_adatom_A": "Au 0.00 0.00 0.00; Se 0.01 1.90 -2.05; Se -1.65 -0.96 -2.05; Se 1.66 -0.96 -2.05; Mo -1.64 0.94 -3.70; Mo 1.66 0.94 -3.70; Mo 0.01 -1.92 -3.70"}, "saddle of the hop": {"energy_over_the_lowest_site_eV": 0.031, "place": "0.3 Å from a bond's middle", "nearest_neighbours_A": "1 Se at 2.46", "height_over_the_clean_slab's_outermost_atom_A": 2.33, "most_displaced_atom_of_the_slab": "Se, by 0.04 Å", "adatom's_Bader_charge_e": -0.13, "adatom's_Hirshfeld_moment_muB": 0.62, "cell's_moment_muB": 1.0, "highest_filled_and_lowest_empty_level_at_the_sampled_k_points_from_the_vacuum_eV": {"r²SCAN+rVV10": [-5.17, -4.46], "HSE06+D3(BJ)": [-5.09, -4.12]}, "adatom's_rough_share_of_the_motion_along_the_path": 0.98, "atoms_around_the_adatom_A": "Au 0.00 0.00 0.00; Se 0.57 0.33 -2.37; Se -1.08 -2.53 -2.33; Se -2.73 0.33 -2.33; Se 2.23 -2.53 -2.33; Se -1.08 3.20 -2.33; Mo -1.09 -0.63 -4.00"}, "other site 1": {"energy_over_the_lowest_site_eV": 0.008, "place": "0.8 Å from a hexagon's centre", "nearest_neighbours_A": "1 Se at 2.51", "height_over_the_clean_slab's_outermost_atom_A": 2.21, "most_displaced_atom_of_the_slab": "Se, by 0.02 Å", "adatom's_Bader_charge_e": -0.11, "adatom's_Hirshfeld_moment_muB": 0.57, "cell's_moment_muB": 1.0, "highest_filled_and_lowest_empty_level_at_the_sampled_k_points_from_the_vacuum_eV": {"r²SCAN+rVV10": [-5.17, -4.54]}, "atoms_around_the_adatom_A": "Au 0.00 0.00 0.00; Se 0.01 1.14 -2.23; Se -1.65 -1.71 -2.20; Se 1.66 -1.71 -2.20; Se -3.30 1.15 -2.21; Se 3.31 1.15 -2.21"}}, "in_the_other_searches": {"PBEsol": {"lowest site": {"place": "a hexagon's centre", "nearest_neighbours_A": "2 Se at 2.75, 1 Se at 2.76", "size_of_the_adatom's_moment_muB": 0.44}, "saddle of the easiest hop": {"place": "the site above Mo", "nearest_neighbours_A": "2 Se at 2.73, 1 Se at 2.77, 1 Mo at 3.66", "size_of_the_adatom's_moment_muB": 0.49}}}, "clean_surface": {"band_edges_on_a_Γ_centred_3x3_mesh_from_the_vacuum_eV": {"r²SCAN+rVV10": [-5.58, -4.01], "HSE06+D3(BJ)": [-5.72, -3.81]}, "the_same_at_the_k_points_of_the_adatom's_runs,_which_can_miss_the_edges": {"r²SCAN+rVV10": [-5.69, -3.86], "HSE06+D3(BJ)": [-5.86, -3.64]}}, "free_atom": {"moment_muB": {"r²SCAN+rVV10": 1.0, "rev-vdW-DF2": 1.0, "PBEsol": 1.0, "HSE06+D3(BJ)": 1.0}}, "notes_on_the_results": {"doubts": ["The search in PBEsol ended with a site or path that DFT hadn't converged and that might change a barrier.", "In PBEsol the routes are those of an earlier round of the search. The last round's corrected potential lost one of them, or put its site or top at a point that DFT hadn't converged, within 0.1 eV."]}, "run_times": ["r²SCAN+rVV10 scan of a sheet's lattice constant in the DFT code (3 atoms): 17 s on 8 vCPUs (AMD EPYC).", "r²SCAN+rVV10 relaxation of a clean slab (48 atoms): 177 s on 16 vCPUs (AMD EPYC).", "search for sites and paths on the learned potential PET-MAD-S v1.6.0 (49 atoms): 43 s on 8 vCPUs (AMD EPYC).", "r²SCAN+rVV10 single points that steer the search in the DFT code, 6 runs (49 atoms): 11 to 17 s each on one H100.", "search for sites and paths on the learned potential PET-OMat-S v1.0.0, corrected to the DFT points so far, 9 runs (49 atoms): 40 to 98 s each on 8 vCPUs (AMD EPYC, Intel Xeon).", "r²SCAN+rVV10 points that settle a minimum, and its search for lower states, in the DFT code, 2 runs (49 atoms): 28 s each on one H100.", "r²SCAN+rVV10 points that settle a saddle, and its search for lower states, in the DFT code, 3 runs (49 atoms): 28 to 98 s each on one H100.", "r²SCAN+rVV10 single point of a clean slab, with the search for lower states, in the DFT code (48 atoms): 176 s on 16 vCPUs (AMD EPYC).", "r²SCAN+rVV10 states of a free atom in the DFT code (1 atoms): 21 s on 8 vCPUs (AMD EPYC).", "r²SCAN+rVV10 single point of a clean slab, for its band edges, in the DFT code (48 atoms): 9 s on one H200.", "r²SCAN+rVV10 single points for the adatom's vibrations in the DFT code, 2 runs (49 atoms): 23 to 24 s each on one H100.", "rev-vdW-DF2 scan of a sheet's lattice constant in the DFT code (3 atoms): 22 s on 8 vCPUs (AMD EPYC).", "rev-vdW-DF2 relaxation of a clean slab, 2 runs (48 atoms): 13 to 74 s each on 16 vCPUs (AMD EPYC).", "rev-vdW-DF2 single point of a clean slab, with the search for lower states, in the DFT code (48 atoms): 49 s on 16 vCPUs (AMD EPYC).", "rev-vdW-DF2 states of a free atom in the DFT code (1 atoms): 17 s on 8 vCPUs (AMD EPYC).", "rev-vdW-DF2 points that settle a minimum, and its search for lower states, in the DFT code, 2 runs (49 atoms): 25 to 30 s each on one H100.", "rev-vdW-DF2 points that settle a saddle, and its search for lower states, in the DFT code (49 atoms): 24 s on one H100.", "PBEsol scan of a sheet's lattice constant in the DFT code (3 atoms): 14 s on 8 vCPUs (AMD EPYC).", "PBEsol relaxation of a clean slab, 2 runs (48 atoms): 9 to 67 s each on 16 vCPUs (AMD EPYC).", "PBEsol single point of a clean slab, with the search for lower states, in the DFT code (48 atoms): 39 s on 16 vCPUs (AMD EPYC).", "PBEsol states of a free atom in the DFT code (1 atoms): 10 s on 8 vCPUs (AMD EPYC).", "PBEsol points that settle a minimum, and its search for lower states, in the DFT code, 2 runs (49 atoms): 27 to 28 s each on one H100.", "PBEsol points that settle a saddle, and its search for lower states, in the DFT code, 4 runs (49 atoms): 24 to 50 s each on one H100.", "PBEsol single points that steer the search in the DFT code (49 atoms): 14 s on one H100.", "HSE06+D3(BJ) single point of a clean slab, with the search for lower states, in the DFT code (48 atoms): 41 s on one H200.", "HSE06+D3(BJ) states of a free atom in the DFT code (1 atoms): 19 s on 8 vCPUs (AMD EPYC).", "HSE06+D3(BJ) single point of a clean slab, for its band edges, in the DFT code (48 atoms): 15 s on one H200.", "HSE06+D3(BJ) single points, with the search for lower states, in the DFT code (49 atoms): 79 s on one H100."]}